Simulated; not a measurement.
{"series": "surface segregation, as the face changes (dopant: Ga; its sublattice: cation sites; crystal: AlAs; cover: none)", "what_changes": "the face", "about": "These values are gathered from the members' own records, and the series may have further members that aren't given here. A pair of members is compared in the methods that have both. The methods disagree on it if two put it in opposite orders, each by more than any stated margin, and it's otherwise too close to tell if one is within that margin. Signs are counted likewise. A percentage is null where the mean size is within the margin. Agreement between methods doesn't show that they're right.", "quantities": [{"quantity": "the segregation energy from a deep layer to the lowest site in the outermost layer of the atoms that it replaces, with any cover left in place, in eV", "methods_and_checks": ["Plane-wave PAW DFT on slabs in the DFT code, with no zero-point terms. The structures were relaxed with r²SCAN+rVV10, and any other method is a single point on those. This sort of step missed our check against measurements. Against 6 measured segregation enthalpies on Si(001) and Ge(001), r²SCAN+rVV10 was off by 0.29 eV on average (53% of their mean size), and too low in 4. On the same structures the error was 0.30 eV (53%) in HSE06-D3(BJ), 0.26 eV (47%) in rev-vdW-DF2, 0.28 eV (51%) in RPBE. Of 9 differences over 0.3 eV between those cases, r²SCAN+rVV10 had the right sign in 8, and was off by 0.39 eV (72%) on average. The references are all one laboratory's, from growth that may not have reached equilibrium, and no compound was checked. RPBE has no dispersion term, so can put a state that dispersion binds, as it does a large adsorbed molecule, far too high. The methods' agreement is therefore also counted without it. "], "members": [{"member": "(001)-c(4×4)β", "r²SCAN+rVV10": -0.1, "HSE06-D3(BJ)": -0.06, "rev-vdW-DF2": -0.08, "RPBE": -0.07, "ωB97M-V": -0.09}, {"member": "(110)", "r²SCAN+rVV10": -0.2, "HSE06-D3(BJ)": -0.21, "rev-vdW-DF2": -0.23, "RPBE": -0.25, "ωB97M-V": -0.22}], "agreement": {"margin": 0.03, "all methods but RPBE": {"on_each_member's_sign": {"agree": 2, "disagree": 0}, "on_each_pair's_order": {"agree": 1, "disagree": 0}}, "all methods": {"on_each_member's_sign": {"agree": 2, "disagree": 0}, "on_each_pair's_order": {"agree": 1, "disagree": 0}}, "HSE06-D3(BJ) against r²SCAN+rVV10": {"on_each_member's_sign": {"agree": 2, "disagree": 0}, "on_each_pair's_order": {"agree": 1, "disagree": 0}, "mean_difference": 0.015, "mean_absolute_difference_as_percent_of_the_mean_size": 16.7, "mean_absolute_difference_in_changes_between_members_as_percent_of_their_mean_size": 50.0}, "rev-vdW-DF2 against r²SCAN+rVV10": {"on_each_member's_sign": {"agree": 2, "disagree": 0}, "on_each_pair's_order": {"agree": 1, "disagree": 0}, "mean_difference": -0.005, "mean_absolute_difference_as_percent_of_the_mean_size": 16.7, "mean_absolute_difference_in_changes_between_members_as_percent_of_their_mean_size": 50.0}, "ωB97M-V against r²SCAN+rVV10": {"on_each_member's_sign": {"agree": 2, "disagree": 0}, "on_each_pair's_order": {"agree": 1, "disagree": 0}, "mean_difference": -0.005, "mean_absolute_difference_as_percent_of_the_mean_size": 10.0, "mean_absolute_difference_in_changes_between_members_as_percent_of_their_mean_size": 30.0}, "RPBE against r²SCAN+rVV10": {"on_each_member's_sign": {"agree": 2, "disagree": 0}, "on_each_pair's_order": {"agree": 1, "disagree": 0}, "mean_difference": -0.01, "mean_absolute_difference_as_percent_of_the_mean_size": 26.7, "mean_absolute_difference_in_changes_between_members_as_percent_of_their_mean_size": 80.0}}}, {"quantity": "the segregation energy from a deep layer to the lowest site in the second outermost layer of the atoms that it replaces, with any cover left in place, in eV", "methods_and_checks": ["Plane-wave PAW DFT on slabs in the DFT code, with no zero-point terms. The structures were relaxed with r²SCAN+rVV10, and any other method is a single point on those. This sort of step missed our check against measurements. Against 6 measured segregation enthalpies on Si(001) and Ge(001), r²SCAN+rVV10 was off by 0.29 eV on average (53% of their mean size), and too low in 4. On the same structures the error was 0.30 eV (53%) in HSE06-D3(BJ), 0.26 eV (47%) in rev-vdW-DF2, 0.28 eV (51%) in RPBE. Of 9 differences over 0.3 eV between those cases, r²SCAN+rVV10 had the right sign in 8, and was off by 0.39 eV (72%) on average. The references are all one laboratory's, from growth that may not have reached equilibrium, and no compound was checked. RPBE has no dispersion term, so can put a state that dispersion binds, as it does a large adsorbed molecule, far too high. The methods' agreement is therefore also counted without it. "], "members": [{"member": "(001)-c(4×4)β", "r²SCAN+rVV10": -0.01, "HSE06-D3(BJ)": 0.0, "rev-vdW-DF2": -0.01, "RPBE": -0.01, "ωB97M-V": 0.0}, {"member": "(110)", "r²SCAN+rVV10": 0.03, "HSE06-D3(BJ)": 0.04, "rev-vdW-DF2": 0.01, "RPBE": 0.02, "ωB97M-V": 0.03}], "agreement": {"margin": 0.03, "all methods but RPBE": {"on_each_member's_sign": {"agree": 0, "disagree": 0, "too_close_to_tell": 2}, "on_each_pair's_order": {"agree": 0, "disagree": 0, "too_close_to_tell": 1}}, "all methods": {"on_each_member's_sign": {"agree": 0, "disagree": 0, "too_close_to_tell": 2}, "on_each_pair's_order": {"agree": 0, "disagree": 0, "too_close_to_tell": 1}}, "HSE06-D3(BJ) against r²SCAN+rVV10": {"on_each_member's_sign": {"agree": 0, "disagree": 0, "too_close_to_tell": 2}, "on_each_pair's_order": {"agree": 1, "disagree": 0}, "mean_difference": 0.01, "mean_absolute_difference_as_percent_of_the_mean_size": null, "mean_absolute_difference_in_changes_between_members_as_percent_of_their_mean_size": 0.0}, "rev-vdW-DF2 against r²SCAN+rVV10": {"on_each_member's_sign": {"agree": 0, "disagree": 0, "too_close_to_tell": 2}, "on_each_pair's_order": {"agree": 0, "disagree": 0, "too_close_to_tell": 1}, "mean_difference": -0.01, "mean_absolute_difference_as_percent_of_the_mean_size": null, "mean_absolute_difference_in_changes_between_members_as_percent_of_their_mean_size": 50.0}, "ωB97M-V against r²SCAN+rVV10": {"on_each_member's_sign": {"agree": 0, "disagree": 0, "too_close_to_tell": 2}, "on_each_pair's_order": {"agree": 0, "disagree": 0, "too_close_to_tell": 1}, "mean_difference": 0.005, "mean_absolute_difference_as_percent_of_the_mean_size": null, "mean_absolute_difference_in_changes_between_members_as_percent_of_their_mean_size": 25.0}, "RPBE against r²SCAN+rVV10": {"on_each_member's_sign": {"agree": 0, "disagree": 0, "too_close_to_tell": 2}, "on_each_pair's_order": {"agree": 0, "disagree": 0, "too_close_to_tell": 1}, "mean_difference": -0.005, "mean_absolute_difference_as_percent_of_the_mean_size": null, "mean_absolute_difference_in_changes_between_members_as_percent_of_their_mean_size": 25.0}}}]}